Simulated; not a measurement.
{"formula": "Sr3Cu2O4F2", "space_group": "I4/mmm", "property": "band gap and magnetic moments under pressure", "method": {"name": "r²SCAN, from cells of slightly less and more volume with the shape and atoms relaxed, at 0 K", "program": "dft", "known_error": "In our tests of r²SCAN on nine mostly stiff crystals without moments, the gap's dE/d ln V was on average 1.0 eV from the measured one and its dE/dP 7 meV per GPa, though a soft crystal's error per GPa can be many times that, and those tests say nothing of a magnet's slopes."}, "notes": ["The remaining notes are on the crystal's structure and ground state.", "r²SCAN can choose the wrong magnetic order, or give one to a crystal that really has none."], "caution": "Some of these results are doubtful; see the notes after them.", "structure": {"cell": {"a": 3.87, "c": 20.22}, "sites": [["Sr", "2a", 0, 0, 0], ["Sr", "4e", 0, 0, 0.1688], ["Cu", "4e", 0, 0, 0.4161], ["O", "8g", 0, 0.5, 0.0864], ["F", "4e", 0, 0, 0.2911]], "relaxed_in": "r²SCAN", "starting_structure": "a calculated one from the Open Quantum Materials Database"}, "values": {"gap_slope_with_pressure_meV_per_GPa": 1.6, "gap_slope_with_log_volume_eV": -0.17, "least_direct_gap_slope_with_log_volume_eV": -0.31, "log_moment_slope_with_log_volume": 0.21, "hydrostatic_bulk_modulus_GPa": 105}, "ground_state": {"method": "r²SCAN", "program": "dft", "energy_above_hull_meV_per_atom": 31, "band_gap_eV": 0.38, "magnetic_order": "antiferromagnetic"}, "notes_on_the_results": {"notes": ["With 1% less and more volume (steps of 0.01 in ln V), and the shape and atoms relaxed, in the same magnetic order, the pressure changes by +1.07 and −1.03 GPa, which is a bulk modulus of 105 GPa. Each 1% of volume changes a by 0.27% and c by 0.45%.", "The r²SCAN gap changes by +1 meV when squeezed and by −2 meV when stretched, so dE/d ln V is −0.17 eV and dE/dP is 1.6 meV per GPa.", "The least direct gap changes by +3 meV when squeezed and by −3 meV when stretched, so its dE/d ln V is −0.31 eV and its dE/dP is 3.0 meV per GPa.", "The integral of the spin density's size, which is 0.12 μB per atom, changes by −0.22% when squeezed and by +0.20% when stretched, so d ln m/d ln V is 0.21.", "A slope of under 1 eV in the volume is within the method's error, so even its sign is unsure.", "The remaining notes are on the crystal's structure and ground state.", "Without a U, the gap in r²SCAN of a compound with moments on an open d shell can be several times too narrow."]}, "run_times": {"this_property": ["r²SCAN relaxation in a fixed cell, 6 runs (22 atoms, 128 k-points, spin-polarised): from 25 s (3 steps) to 1.8 min (4 steps) on 16 vCPUs, summing to 4.5 min.", "r²SCAN single point with band energies, 3 runs (22 atoms, 128 k-points, bands at 28 k-points, spin-polarised): 19 to 21 s each on 16 vCPUs (AMD EPYC), summing to 60 s.", "Together these used 87 vCPU-minutes."]}}